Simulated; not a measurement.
{"title": "A matched pair for the selective deposition of Mo: MoCl₅, with CF₃C₂H₄SH as the inhibitor, on Mo(110) and on SiO₂", "precursor": "MoCl₅ [molybdenum pentachloride]", "inhibitor": "CF₃C₂H₄SH [3,3,3-trifluoropropanethiol]", "series": ["Selective deposition: MoCl₅ [molybdenum pentachloride], after each inhibitor, on two surfaces. The first is bare Mo(110), and the second is amorphous SiO₂ with 4.1 OH per nm²"], "method": "Plane-wave PAW DFT, on periodic slabs. Learned potentials quenched any glass and proposed the poses and paths, and r²SCAN+rVV10 refined the lowest, so it gives the structures, bond lengths and charges. The other functionals' energies are single points on those structures, with hybrids only where the slab has a gap. A lower pose or path may exist, and only a few sorts of first reaction were searched. On a layer those were up to three sorts at what is left of the surface, and one attack on the inhibitor.", "known_errors": "Such calculations failed our test of whether they predict a measured selectivity. A kinetic rule, which we fixed beforehand, turned their energies into a call of growth on one surface, on the other, or with no selectivity. It was right for 22 of 50 published cases (44%), where always saying “no selectivity” is right for 25. Of the 25 selective cases it got 6 and had 3 backwards, and it called 9 of the other 25 selective. Where all the functionals agreed it was right for 19 of 38. On 24 further cases it got 11, as does that same guess. This tests the slabs, the energies and that rule together, and says nothing of any one energy's accuracy. The simpler comparisons of rates that are given here weren't tested themselves, and neither they nor the methods' agreement should be read as a forecast of whether or where a film grows. Each surface is one small, ideal patch, which is taken to stay as it is. A rate is that of the most reactive site that was found, however scarce, so a face with few such sites can seem as reactive as one with many. Steps, grain boundaries, dirt, later reactions, the precursor's decomposition in the gas and the growth of nuclei are left out, so a ratio of first steps' rates isn't a film's selectivity. This method's transition states missed our check against measurements: r²SCAN+rVV10 put 18 of 19, mostly of small molecules on silicon and metals, lower against the gas than experiments do, and was off by 0.38 eV on average (76% of their mean size, or 3.7 decades in a rate at 250 °C), and rev-vdW-DF2 by 0.30 eV (59%). A second check judged r²SCAN+rVV10's mean errors by pass marks that we fixed beforehand. Its measurements are mostly of small molecules, and its desorptions mostly of weakly bound ones, near 200 K. The 55 free-energy barriers to desorption from metals were 22% off, mostly too high, which passes, but is no better than guessing one value for all (rev-vdW-DF2 was 30% off, mostly too low, and misses). Without Au and Ag r²SCAN+rVV10's error is 32%, which would miss. The 31 on bare oxides and graphite were 18% off, which passes (rev-vdW-DF2 was 29% off, and misses). The 20 prefactors of desorption were 1.5 decades off, mostly too high, which only just passes, but is no better than guessing one value for all. The 16 free-energy barriers to a first reaction on metals were 26% off, mostly too low, which misses (rev-vdW-DF2 was 26% off, mostly too low, and misses). The 14 free-energy barriers to a layer's decomposition on metals were 51% off, mostly too high, which misses, and is no better than guessing one value for all (rev-vdW-DF2 was 50% off, and misses). The worst was four times too high, in a perfect layer that left its fragments no free site, and 3 more layers gave no value. The 10 chances that a precursor reacts at a collision were 4.2 decades off, too high in 8, which misses, and is no better than guessing one value for all (rev-vdW-DF2 was 4.0 decades off, too high in 8, and misses). About half of those references are our estimates from the dose that saturates a face, whereas the calculation is for its best site. The 12 chances that H₂ or CH₄ reacts at a collision with a metal were 1.6 decades off, too high in 12, which passes (rev-vdW-DF2 was 1.0 decades off, too high in 10, and passes). The 43 full layers' densities were 27% off, which misses. On metals the outcome was right for 42 of 43 molecules that react on heating, and 18 of 27 that leave whole, which misses. Another 5 of its slowest cases hadn't ended. No rate was checked for a precursor of Mo, Ru or Hf, on a native oxide, or for any precursor on a layer. The SiO₂ slab isn't in its lowest form. The values here count from the slab as it was prepared, unless they say otherwise.", "definitions": "Energies are electronic ones, in eV, with no zero-point term. A binding energy, a top and a reaction energy count from the surface and the molecule apart, and are negative where they lie lower. A reaction's top is its highest saddle, or what stands in for one, and its products may lie higher still. Its barrier is that top above the whole molecule's bound state, as it's given. No barrier was searched between that state and the gas or a path's start, so the desorption barrier is taken as the binding's size. A reaction's values are those of the site where its path was followed, and its product may lie lower at another. A table of the fastest reaction's rates takes each method's own fastest at each temperature. But on a layer each reaction's way in from the gas was followed too, and gives the top where it's the harder step. A layer's loss counts from the intact layer, with any co-reactant apart. It's that of one of the better-held molecules, so a weaker one may go sooner, and the last ones later. A method that has no value for it is given r²SCAN+rVV10's in the fates. Those and the uptakes are a freshly dosed layer's, before any co-reactant. A star marks what is bound to the surface, and ·H a molecule or ligand that has taken up a hydrogen.", "rates": {"about": "Rates are by transition-state theory, from each named method's energies on r²SCAN+rVV10's structures, with a value for each temperature. The spread is the range of the methods' logarithms. rev-vdW-DF2 and optB88-vdW are close kin, so their agreement shows little. Gases are ideal, with their translation, rigid rotation, symmetry number and spin. Calculated vibrations are r²SCAN+rVV10's harmonic ones, of the whole molecule and of the surface's light atoms that it engages. A small imaginary one counts as real, and any under 50 cm⁻¹ is raised to that. Estimated vibrations come from a rule of ours, which turns a gas's rigid motions into soft vibrations and is fitted to calculated ones, so their prefactors are only typical ones. On 919 calculated states, most of them outside that fit, it misses the free energy's thermal part by 12% on average (about 13-fold in a rate at 280 °C), and by far more with bulky ligands, so it's shifted to match a like calculated state where there is one. Every site is taken to cover 0.2 nm², to match the calculated one, to ignore its neighbours and to trap each molecule that strikes it while it's empty. Desorption follows from that by detailed balance. “At once” marks a constant over kT/h, about 10¹³ s⁻¹, where this theory fails and no spread is given. A reaction's rate is how fast an unreacted site is converted for good, if that were its only reaction. A product can fall back until its by-product leaves, or until a further step uses it up, which is assumed to take a second. Only the time that a site spends unreacted is counted, unless a reaction's note says otherwise, so a rate can exceed that step's. A reaction with no barrier, whose product lies below the bound molecule, is taken straight from the gas, with no wait as that molecule, so its rate is an upper limit. A layer's group that leaves as a molecule counts as lost only once it's in the gas. An H atom that splits off an arriving molecule on a metal is assumed not to return. The rate includes the wait for a molecule, so it can't exceed the collisions, and methods that all reach that limit may still differ on the barrier. Tunnelling, other conformers and a weakly bound molecule's free gliding are left out, so the spread isn't the whole error. These are single steps on an ideal face, and not rates of growth.", "celsius": [250, 400, 550], "pressures_Pa": {"precursor": 10, "inhibitor": 100}}, "surfaces": {"Mo(110)": {"is": "bare Mo(110)", "work_function_eV": {"r²SCAN+rVV10": 4.74}}, "SiO₂": {"is": "amorphous SiO₂ with 4.1 OH per nm²", "note": "This is one patch of 1.5 nm² of one glass, whose sites differ from each other and from other patches'. It has strained small rings, and hollows about 5 Å deep.", "slab's_band_edges_from_the_vacuum_eV": {"r²SCAN+rVV10": {"highest_filled": -8.15, "lowest_empty": -1.93}, "HSE06-D3(BJ)": {"highest_filled": -9.09, "lowest_empty": -1.75}}}}, "precursor_on_the_clean_surfaces": {"Mo(110)": {"cell": "1.12 nm², 64 atoms before the gas, 3×3 k-points and 510 eV", "doubts": ["Some of these results are doubtful; see the notes after them."], "whole_molecule": {"held_by": "4 bonds between its Mo and the face's Mo and 8 bonds between its Cl and the face's Mo", "shortest_distances_Å": {"its Mo to the face's Mo": 2.58, "its Cl to the face's Mo": 2.41}, "its_most_stretched_bond": "Mo–Cl, by 16%", "bader_charge_of_the_bound_molecule_e": -1.8, "binding_energy_eV": {"r²SCAN+rVV10": -6.78, "rev-vdW-DF2": -6.31, "optB88-vdW": -6.23, "spread": "0.55 eV (8%)"}, "vibrations": "calculated", "desorption": {"log10_prefactor_per_second_at_400_C": 17.4, "log10_rate_constant_per_second": {"r²SCAN+rVV10": [-46.6, -32.3, -23.3], "rev-vdW-DF2": [-42.0, -28.8, -20.4], "optB88-vdW": [-41.3, -28.2, -19.9], "spread": [5.3, 4.1, 3.4]}}}, "fastest_reaction_by_r²SCAN+rVV10_at_400_C": {"equation": "MoCl₅ → MoCl₄* + Cl*", "doubts": ["Some of these results are doubtful; see the notes after them."], "sort": "scission of its Mo–Cl bond", "bader_charge_of_the_gas's_atoms_at_its_end_e": -2.19, "reaction_energy_eV": {"r²SCAN+rVV10": -7.56, "rev-vdW-DF2": -6.98, "optB88-vdW": -6.85, "spread": "0.71 eV (9%)"}, "vibrations": "calculated", "notes_on_the_results": {"doubts": ["No barrier was found on the path to its product, so its rate is an upper limit."]}}, "notes_on_the_results": {"doubts": ["The search for poses also met a reacted state (MoCl₅ → MoCl₃* + Cl* + Cl*) at about -7.7 eV in r²SCAN+rVV10, below the bound molecule and every product on the surface that is given. No path to it is given, so the molecule may be held more firmly than these values and rates suggest."]}}, "SiO₂": {"cell": "1.45 nm², 101 atoms before the gas, 1×1 k-points and 540 eV", "whole_molecule": {"held_by": "1 bond between its Mo and the face's O and 1 hydrogen bond between its Cl and the face's H", "shortest_distances_Å": {"its Mo to the face's O": 2.28, "its Cl to the face's H": 2.11}, "bader_charge_of_the_bound_molecule_e": -0.04, "binding_energy_eV": {"r²SCAN+rVV10": -1.08, "rev-vdW-DF2": -0.9, "optB88-vdW": -1.18, "HSE06-D3(BJ)": -1.15, "spread": "0.28 eV (26%)"}, "vibrations": "calculated", "desorption": {"log10_prefactor_per_second_at_400_C": 17.6, "log10_rate_constant_per_second": {"r²SCAN+rVV10": [8.3, 10.4, 11.7], "rev-vdW-DF2": [10.0, 11.7, 12.8], "optB88-vdW": [7.4, 9.7, 11.1], "HSE06-D3(BJ)": [7.6, 9.9, 11.3], "spread": [2.6, 2.0, 1.7]}}}, "fastest_reaction_by_r²SCAN+rVV10_at_400_C": {"equation": "O–H* + MoCl₅ → O–MoCl₄* + HCl", "doubts": ["Some of these results are doubtful; see the notes after them."], "sort": "exchange of its Cl with the face's O–H", "lengths_at_its_top_Å": {"O–H, parting": 1.83, "H–Cl, forming": 1.31, "Mo–O, forming": 1.96}, "reaction_energy_with_the_by_product_in_the_gas_eV": {"r²SCAN+rVV10": -0.2, "rev-vdW-DF2": -0.15, "optB88-vdW": -0.4, "HSE06-D3(BJ)": -0.35, "spread": "0.25 eV (125%)"}, "the_same_with_the_product_settled_to_a_lower_form_which_the_rates_do_not_use_eV": {"r²SCAN+rVV10": -0.67, "rev-vdW-DF2": -0.5, "optB88-vdW": -0.65, "HSE06-D3(BJ)": -0.72, "spread": "0.22 eV (33%)"}, "desorption_barrier_of_the_by_product_eV": {"r²SCAN+rVV10": 0.34, "rev-vdW-DF2": 0.31, "optB88-vdW": 0.4, "HSE06-D3(BJ)": 0.37, "spread": "0.09 eV (26%)"}, "vibrations": "calculated", "log10_prefactor_per_second_at_400_C": 13.3, "notes_on_the_results": {"doubts": ["Another proposed path, which might be lower, came to nothing in DFT."]}}, "other_reactions": [{"equation": "MoCl₅ → MoCl₄* + Cl*", "no_result": "DFT followed it, but its top, its product or its rate was unsound, so its values are left out. As calculated it wasn't clearly faster than those that are given, though it might be."}]}}, "inhibitor_on_the_clean_surfaces": {"Mo(110)": {"cell": "1.12 nm², 64 atoms before the gas, 3×3 k-points and 570 eV", "whole_molecule": {"held_by": "2 bonds between its S and the face's Mo", "shortest_distances_Å": {"its S to the face's Mo": 2.43}, "bader_charge_of_the_bound_molecule_e": -0.24, "binding_energy_eV": {"r²SCAN+rVV10": -1.91, "rev-vdW-DF2": -1.71, "optB88-vdW": -1.69, "spread": "0.22 eV (12%)"}, "vibrations": "calculated", "desorption": {"log10_prefactor_per_second_at_400_C": 18.2, "log10_rate_constant_per_second": {"r²SCAN+rVV10": [1.0, 4.9, 7.3], "rev-vdW-DF2": [2.9, 6.3, 8.5], "optB88-vdW": [3.0, 6.5, 8.6], "spread": [2.0, 1.6, 1.3]}}}, "fastest_reaction_by_r²SCAN+rVV10_at_400_C": {"equation": "CF₃C₂H₄SH → C₃H₄F₃S* + H*, by S–H scission", "sort": "scission of its S–H bond", "lengths_at_its_top_Å": {"S–H, parting": 1.42}, "bader_charge_of_the_gas's_atoms_at_its_end_e": -1.1, "vibrations": "calculated", "log10_prefactor_per_second_at_400_C": 12.6}, "other_reactions": [{"equation": "CF₃C₂H₄SH → C₃H₄F₃S* + H*, by C–H scission", "doubts": ["Some of these results are doubtful; see the notes after them."], "notes_on_the_results": {"doubts": ["Its reaction energy is that of a lower form of the product, to which no way was calculated."]}}]}, "SiO₂": {"cell": "1.45 nm², 101 atoms before the gas, 1×1 k-points and 570 eV", "whole_molecule": {"held_by": "1 hydrogen bond between its S and the face's H and 1 hydrogen bond between its F and the face's H", "shortest_distances_Å": {"its S to the face's H": 2.38, "its F to the face's H": 2.13}, "bader_charge_of_the_bound_molecule_e": 0.02, "binding_energy_eV": {"r²SCAN+rVV10": -0.82, "rev-vdW-DF2": -0.69, "optB88-vdW": -0.95, "HSE06-D3(BJ)": -0.76, "ωB97M-V": -0.84, "spread": "0.26 eV (32%)"}, "vibrations": "calculated", "desorption": {"log10_prefactor_per_second_at_400_C": 17.1, "log10_rate_constant_per_second": {"r²SCAN+rVV10": [10.6, 12.0, 12.9], "rev-vdW-DF2": [11.8, 13.0, "at once"], "optB88-vdW": [9.2, 11.0, 12.1], "HSE06-D3(BJ)": [11.1, 12.5, "at once"], "ωB97M-V": [10.4, 11.9, 12.8], "spread": [2.6, 2.0, null]}}}, "fastest_reaction_by_r²SCAN+rVV10_at_400_C": {"equation": "OH* + CF₃C₂H₄SH → C₃H₄F₃S* + H₂O", "doubts": ["Some of these results are doubtful; see the notes after them."], "sort": "condensation of its S–H with the face's O–H group", "lengths_at_its_top_Å": {"S–H, parting": 2.26, "Si–O, parting": 1.97, "H–O, forming": 0.97, "Si–S, forming": 2.3}, "reaction_energy_with_the_by_product_in_the_gas_eV": {"r²SCAN+rVV10": 0.35, "rev-vdW-DF2": 0.34, "optB88-vdW": 0.17, "HSE06-D3(BJ)": 0.29, "ωB97M-V": 0.3, "spread": "0.18 eV (51%)"}, "desorption_barrier_of_the_by_product_eV": {"r²SCAN+rVV10": 0.22, "rev-vdW-DF2": 0.07, "optB88-vdW": 0.15, "HSE06-D3(BJ)": 0.08, "ωB97M-V": 0.18, "spread": "0.15 eV (68%)"}, "vibrations": "calculated and estimated", "log10_prefactor_per_second_at_400_C": 12.0, "notes_on_the_results": {"doubts": ["Its top has no imaginary vibration among the atoms that were moved, so it's very flat, or needs more of the face to move."]}}, "other_reactions": [{"equation": "CF₃C₂H₄SH → C₃H₄F₃S* + H*, by S–H scission, opening one of the face's Si–O bonds", "notes_on_the_results": {"doubts": ["At 400 °C its product mostly falls back.", "A path with a saddle 0.16 eV lower was passed over, for its poorer product or its other stages."]}}]}}, "inhibitor_layers": {"Mo(110)": {"form": "a layer of C₃H₄SF₃ from CF₃C₂H₄SH, held by S–Mo bonds (CF₃C₂H₄SH → C₃H₄SF₃* + ½ H₂)", "doubts": ["Some of these results are doubtful; see the notes after them."], "molecules_in_the_cell": 9, "molecules_per_nm2": 5.9, "height_Å": 6.9, "bonds_to_the_face": {"S–Mo": {"for_each_molecule": 3.0, "mean_Å": 2.48}}, "share_of_the_face_hidden_from_above": 1.0, "widest_opening_from_above_Å": 0.1, "widest_opening_with_one_missing_Å": 2.5, "energy_of_adding_the_first_eV": {"r²SCAN+rVV10": -2.84, "rev-vdW-DF2": -2.61, "optB88-vdW": -2.61, "spread": "0.23 eV (8%)"}, "loss_by_heat": {"equation": "C₃H₄F₃S* → C₃H₄F₃* + S*", "doubts": ["Some of these results are doubtful; see the notes after them."], "reaction_energy_eV": {"r²SCAN+rVV10": -0.35, "rev-vdW-DF2": -0.27, "optB88-vdW": -0.16, "spread": "0.19 eV (54%)"}, "vibrations": "calculated and estimated", "log10_rate_of_crossing_its_top_per_molecule_per_second": {"r²SCAN+rVV10": [6.8, 8.3, 9.2], "rev-vdW-DF2": [8.3, 9.5, 10.2], "optB88-vdW": [8.3, 9.4, 10.2], "spread": [1.5, 1.2, 1.0]}, "notes_on_the_results": {"doubts": ["By r²SCAN+rVV10 at 400 °C its product mostly falls back, so its rate of crossing is an upper limit on its decomposing by this path.", "In C₃H₄F₃S* → C₃H₄F₃* + S* nothing was followed to the gas. Its products were reached by no joined path, and may still lie far above their lowest places. So the molecule may decompose nearly as fast as it crosses that top.", "Its reaction energy is that of a lower form of the product, to which no way was calculated.", "The layer is crowded, in that its weakest molecule gains 1.0 eV less than a lone one in r²SCAN+rVV10. Any one molecule's loss can relieve that, so a fast loss may only thin the layer.", "The products of C₃H₄F₃S* → C₃H₄F₃* + S* were found at another of the layer's molecules than its top, and are listed with the first one's numbers."]}}, "notes_on_the_results": {"doubts": ["The program warned of the cell with 8 molecules (density in vacuum).", "The program warned of the cell with 9 molecules (density in vacuum).", "The program warned of the cell with 10 molecules (density in vacuum).", "The program warned of the layer with a hole (density in vacuum)."]}}, "SiO₂": {"form": "a layer of C₃H₄SF₃ from CF₃C₂H₄SH, held by S–Si bonds, in place of some of the face's OH (CF₃C₂H₄SH + OH* → C₃H₄SF₃* + H₂O)", "molecules_in_the_cell": 5, "molecules_per_nm2": 3.4, "height_Å": 3.6, "bonds_to_the_face": {"S–Si": {"for_each_molecule": 1.0, "mean_Å": 2.11}}, "share_of_the_face_hidden_from_above": 0.9, "widest_opening_from_above_Å": 1.9, "widest_opening_with_one_missing_Å": 3.1, "face's_protons_left_in_the_cell": {"O–H": 1}, "energy_of_adding_the_first_eV": {"r²SCAN+rVV10": 0.26, "rev-vdW-DF2": 0.23, "optB88-vdW": 0.1, "HSE06-D3(BJ)": 0.14, "ωB97M-V": 0.24, "spread": "0.16 eV (62%)"}, "notes_on_the_results": {"doubts": ["By r²SCAN+rVV10 this form wouldn't be taken up in 100 s at 100 Pa and then stay for a second, between 100 and 300 °C, so the layer may not form.", "At 200 °C, with the inhibitor at 100 Pa and what it gives off at 0.1 Pa, this layer's free energy is about 2.0 eV a cell above that of the clean face, by r²SCAN+rVV10 and a lone molecule's thermal terms. So it would fill only with more of the inhibitor, or less of that gas."]}}}, "precursor_on_a_full_layer": {"Mo(110)": {"note": "These take the layer as given, though r²SCAN+rVV10 doesn't show it to stay at 250 or 400 or 550 °C.", "cell": "1.54 nm², with 187 atoms in the slab and its layer, 2×2 k-points and a cutoff of 570 eV", "whole_molecule": {"held_by": "no bond or hydrogen bond, going by distances", "shortest_distances_Å": {"its Cl to an inhibitor's F": 3.17}, "height_of_its_Mo_above_the_undisturbed_layer's_highest_heavy_atom_Å": 3.0, "bader_charge_of_the_bound_molecule_e": -0.21, "binding_energy_eV": {"r²SCAN+rVV10": -0.51, "rev-vdW-DF2": -0.38, "optB88-vdW": -0.57, "spread": "0.19 eV (37%)"}, "vibrations": "estimated", "desorption": {"log10_rate_constant_per_second": {"r²SCAN+rVV10": ["at once", "at once", "at once"], "rev-vdW-DF2": ["at once", "at once", "at once"], "optB88-vdW": [12.7, "at once", "at once"]}}}}, "SiO₂": "It wasn't calculated, since this layer isn't shown to stay at any of these temperatures, by any of the methods."}, "precursor_on_a_layer_with_one_molecule_missing": {"SiO₂": "It wasn't calculated, since this layer isn't shown to stay at any of these temperatures, by any of the methods."}, "comparison": {"about": "These are calculated steps on ideal slabs, and no forecast of whether or where a film grows, even where the methods agree. A rule that we built on such steps called 22 of 50 published cases of selective deposition rightly (44%), where always saying “no selectivity” gets 25. What follows comes from the same states as the rates above. The precursor's uptake is how often an empty site gains it for at least a second. Where the bound molecule stays that long, every collision is assumed to count, less any that a calculated saddle before that state turns back. Otherwise it's the collisions times the chance of its likeliest reaction that leaves its central atom there. It has a range where a product can fall back or carry that atom off, or where the whole molecule, if it ignored its neighbours, would fill most sites but leaves within a second, as the further step that uses that state up takes a second or no time. Where r²SCAN+rVV10 has a by-product leave within that second, its calculated exit is the further step, and gives no range. By our own criterion the inhibitor stays where a lone molecule takes the layer's form within 100 s at 100 Pa, and then can't return to the gas within a second. A form that loses an H to a metal, or an acidic one to a bare metallic nitride's N or a metal's adsorbed O (whose hop to the metal is assumed), stays instead unless it's over 0.2 eV uphill in free energy, with that H adsorbed or gone as H₂ at 0.1 Pa, and always where we lack the H's energy. The layer is then taken to be complete, unless heat removes one of its molecules, or takes one over the top of a scission on a metal (other than a β hydrogen's), within a second, which may only thin it, and the precursor then has no rate. Nor has it where a form that wouldn't last crosses such a top, or loses one of two fragments other than H, sooner than it returns to the gas. Otherwise, where no form stays the surface is taken to be clean, though a few molecules may still break there, and where only another form does, whose layer wasn't calculated, the precursor has no rate. A layer is full by our own cut-off on what a further molecule gains, and a missing molecule's site is as it was before the inhibitor came. Further bonds, cross-links and reactions of a molecule's leftover ligands are left out, and only a few sorts of loss were searched. A form that has given off a by-product is assumed not to return, though on a hydroxylated oxide it might, by taking a neighbouring OH's proton.", "the_inhibitor's_fate": {"Mo(110)": {"r²SCAN+rVV10": ["thins or decomposes", "thins or decomposes", "thins or decomposes"], "rev-vdW-DF2": ["thins or decomposes", "thins or decomposes", "thins or decomposes"], "optB88-vdW": ["thins or decomposes", "thins or decomposes", "thins or decomposes"]}, "SiO₂": {"r²SCAN+rVV10": ["reacts too slowly to stay", "reacts too slowly to stay", "reacts too slowly to stay"], "rev-vdW-DF2": ["reacts too slowly to stay", "reacts too slowly to stay", "reacts too slowly to stay"], "optB88-vdW": ["reacts too slowly to stay", "reacts too slowly to stay", "reacts too slowly to stay"], "HSE06-D3(BJ)": ["reacts too slowly to stay", "reacts too slowly to stay", "reacts too slowly to stay"], "ωB97M-V": ["reacts too slowly to stay", "reacts too slowly to stay", "reacts too slowly to stay"]}}, "log10_of_the_precursor's_uptake_on_Mo(110)_over_that_on_SiO₂": {"without the inhibitor": {"r²SCAN+rVV10": [1.0, 1.8, 2.2], "rev-vdW-DF2": [2.0, 2.5, 2.8], "optB88-vdW": [0.0, 0.4, 1.0], "spread": [2.0, 2.1, 1.8]}}, "at_400_C": {"the inhibitor": "By r²SCAN+rVV10, on Mo(110) the inhibitor thins or decomposes, and on SiO₂ it reacts too slowly to stay. On Mo(110) heat breaks up a better-held molecule of the layer in very roughly 10^-8 s (C₃H₄F₃S* → C₃H₄F₃* + S*, -0.3 eV), though its fragments may rejoin. What that leaves can differ from the calculated gap.", "without the inhibitor": "By r²SCAN+rVV10, on Mo(110) the precursor binds by 6.8 eV and stays, and is assumed to be taken up at every collision, which is an upper limit, as any barrier on its way in is left out. On SiO₂ the precursor is taken up by reacting (O–H* + MoCl₅ → O–MoCl₄* + HCl), at about 10^2 s⁻¹. On SiO₂ that reaction may have an easier way than the one that is given, so the rate may be too low. Its calculated uptake is at least tenfold faster on Mo(110) by r²SCAN+rVV10 and rev-vdW-DF2, but within tenfold on the two by optB88-vdW. It's over 1 s⁻¹ on both by all 3 methods."}}, "run_times": {"about": "Measured hours of all the calculations that this pair draws on, most of which other records share. A card is a GPU.", "programs": ["dft", "dft", "PET-MAD-S 1.6.0", "dft-python", "simple-dftd3 1.7"], "r²SCAN+rVV10": {"core_hours": 1816.08}, "rev-vdW-DF2": {"core_hours": 278.8}, "optB88-vdW": {"core_hours": 286.92}, "HSE06-D3(BJ)": {"core_hours": 35.31, "card_hours": 0.07}, "ωB97M-V": {"core_hours": 63.8, "card_hours": 0.01}, "searches, and other runs": {"core_hours": 633.91, "card_hours": 0.21}}}